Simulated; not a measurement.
{"formula": "BiFe2InO6", "space_group": "R3", "property": "phonon spectrum", "method": {"name": "harmonic phonons by finite displacements in r²SCAN+U", "program": "The DFT code for the forces and phonopy 4.13 for the dynamical matrices, with our own scripts for the force constants, their interpolation and the sums", "known_error": "In our tests of r²SCAN on magnetic insulators, mostly with a U, the highest optical frequency at Γ, without any longitudinal shift, was typically 1% from the measured one and at worst 35% (17 crystals), and the entropy, which lacks the spins' part, up to 22% too low (4). Those tests had phonopy's usual interpolation, and not this one, which hasn't been tested against measurement. It's least sure for the softest sound waves, which it can make too stiff or too soft, and so for the displacements, above all in layers, chains or molecules."}, "notes": ["The force constants are from frozen waves at 4 distinct wavevectors, on a superlattice that is at least 10 Å across.", "The LO–TO splitting is from Born charges and ε∞ found by perturbation theory with PBEsol+U, on the crystal as relaxed in PBEsol+U, with a U of 3.5 eV on Fe, so the longitudinal modes and the highest frequency are less sure than the rest.", "The optical frequencies at Γ are without the shift of the longitudinal modes.", "The sums over the modes are given whether or not the crystal survives to each temperature, and leave out anharmonicity, thermal expansion and the spins' part.", "The forces are those of its calculated ferrimagnetic order at 0 K.", "An instability between the calculated wavevectors could be missed, as could a weak one to a uniform strain.", "The Debye temperature is that of a Debye spectrum with the same mean frequency, and can lie far from the usual one, which rests on the sound waves.", "Wavevectors q are in the reciprocal axes of the conventional cell.", "The vibrations are calculated without spin–orbit coupling, which can shift them with such heavy atoms.", "The remaining notes are on the crystal's structure and ground state.", "In our tests on oxides, the gap in r²SCAN with a U missed measured ones by 0.5 eV on average, and was about as often too wide as too narrow.", "r²SCAN+U can choose the wrong magnetic order, or give one to a crystal that really has none."], "structure": {"cell": {"a": 5.43, "c": 13.953}, "sites": [["Bi", "3a", 0, 0, 0], ["Fe", "3a", 0, 0, 0.2253], ["Fe", "3a", 0, 0, 0.7244], ["In", "3a", 0, 0, 0.5081], ["O", "9b", 0.0527, 0.7023, 0.7912], ["O", "9b", 0.0933, 0.3506, 0.2917]], "relaxed_in": "r²SCAN+U (U = 2.5 eV on Fe)", "starting_structure": "a calculated one from the Alexandria database"}, "values": {"has_imaginary_modes": false, "highest_frequency_cm-1": 652, "optical_frequencies_at_gamma_cm-1": [118, 123, 123, 182, 201, 201, 240, 240, 273, 273, 273, 282, 282, 286, 321, 336, 336, 400, 403, 403, 462, 462, 463, 528, 528, 535, 646], "highest_longitudinal_frequency_at_gamma_cm-1": 651, "frequencies_at_zone_boundary_cm-1": {"q = (0, 1/2, 1)": [65, 76, 87, 108, 121, 156, 172, 180, 193, 204, 238, 239, 265, 278, 304, 322, 329, 334, 358, 364, 400, 417, 439, 452, 482, 503, 525, 551, 597, 621], "q = (1/2, 0, 1/2)": [69, 74, 80, 97, 116, 130, 195, 199, 222, 229, 242, 253, 257, 267, 285, 290, 309, 338, 356, 371, 389, 422, 425, 451, 468, 489, 543, 549, 615, 638], "q = (0, 0, 3/2)": [69, 69, 93, 113, 113, 127, 208, 208, 220, 228, 241, 241, 265, 265, 295, 295, 310, 367, 367, 369, 380, 380, 479, 479, 479, 509, 509, 509, 594, 649]}, "dispersion_cm-1": {"(ζ, 0, 0)": {"ζ = 0": [0, 0, 0, 118, 123, 135, 182, 201, 204, 240, 244, 273, 273, 274, 282, 286, 321, 324, 336, 392, 400, 403, 434, 462, 463, 509, 528, 535, 586, 646], "ζ = 3/4*": [60, 73, 86, 116, 122, 129, 181, 208, 217, 233, 239, 254, 268, 275, 291, 295, 311, 331, 355, 377, 394, 408, 453, 461, 475, 490, 526, 540, 593, 641], "ζ = 3/2": [65, 76, 87, 108, 121, 156, 172, 180, 193, 204, 238, 239, 265, 278, 304, 322, 329, 334, 358, 364, 400, 417, 439, 452, 482, 503, 525, 551, 597, 621]}, "(ζ, ζ, 0)": {"ζ = 0": [0, 0, 0, 118, 123, 135, 182, 201, 204, 240, 244, 273, 273, 274, 282, 286, 321, 324, 336, 392, 400, 403, 434, 462, 463, 509, 528, 535, 586, 646], "ζ = 1/3*": [64, 81, 84, 106, 126, 132, 181, 196, 215, 222, 246, 251, 258, 273, 300, 311, 319, 340, 352, 360, 391, 420, 426, 444, 470, 499, 542, 552, 612, 621], "ζ = 1/2": [65, 76, 87, 108, 121, 156, 172, 180, 193, 204, 238, 239, 265, 278, 304, 322, 329, 334, 358, 364, 400, 417, 439, 452, 482, 503, 525, 551, 597, 621]}, "(0, 0, ζ)": {"ζ = 0": [0, 0, 0, 120, 123, 123, 188, 201, 201, 240, 240, 273, 273, 282, 282, 285, 321, 336, 336, 370, 403, 403, 454, 462, 462, 493, 528, 528, 572, 651], "ζ = 3/4*": [45, 49, 82, 111, 118, 127, 188, 198, 210, 237, 252, 258, 266, 277, 290, 292, 318, 341, 348, 370, 391, 402, 463, 465, 472, 501, 512, 526, 582, 651], "ζ = 3/2": [69, 69, 93, 113, 113, 127, 208, 208, 220, 228, 241, 241, 265, 265, 295, 295, 310, 367, 367, 369, 380, 380, 479, 479, 479, 509, 509, 509, 594, 649]}}, "density_of_states": {"bin_width_cm-1": 40, "percent_of_modes": [0, 6, 8, 5, 6, 9, 11, 9, 8, 6, 7, 7, 4, 6, 2, 4, 1]}, "mean_frequency_cm-1": 313, "mean_frequency_by_element_cm-1": {"Bi": 101, "Fe": 246, "In": 161, "O": 396}, "debye_temperature_of_the_mean_frequency_K": 600, "widest_gap_cm-1": 19, "branch_groups": [{"branches": 6, "range_cm-1": [0, 156], "kinetic_energy_percent": {"Bi": 44, "In": 35, "Fe": 13}}, {"branches": 22, "range_cm-1": [172, 553], "kinetic_energy_percent": {"O": 71, "Fe": 23}}, {"branches": 2, "range_cm-1": [572, 652], "kinetic_energy_percent": {"O": 94}}], "zero_point_energy_meV_per_atom": 58.2, "vibrational_free_energy_meV_per_atom": {"50 K": 58, "100 K": 56, "200 K": 46, "298 K": 28, "600 K": -66, "1000 K": -247}, "vibrational_entropy_J_per_K_mol_atoms": {"50 K": 1.6, "100 K": 5.5, "200 K": 14.1, "298 K": 21.5, "600 K": 37.0, "1000 K": 49.3}, "isochoric_heat_capacity_J_per_K_mol_atoms": {"50 K": 3.2, "100 K": 8.5, "200 K": 16.5, "298 K": 20.2, "600 K": 23.6, "1000 K": 24.4}, "isochoric_specific_heat_at_298_K_J_per_g_K": 0.38, "mean_on_site_force_constant_N_per_m": {"Bi": 181, "Fe": 230, "In": 223, "O": 163}, "rms_displacement_along_one_axis_at_298_K_Å": {"Bi": 0.077, "Fe": 0.069, "In": 0.068, "O": 0.08}, "rms_displacement_along_one_axis_at_0_K_Å": {"Bi": 0.031, "Fe": 0.039, "In": 0.033, "O": 0.056}, "rms_displacement_by_axis_at_298_K_Å": {"Bi": {"c": 0.075, "perpendicular to c": 0.078}, "Fe": {"c": 0.071, "perpendicular to c": 0.068}, "In": {"c": 0.072, "perpendicular to c": 0.066}, "O": {"c": 0.084, "perpendicular to c": 0.078}}}, "ground_state": {"method": "r²SCAN+U", "program": "dft", "energy_above_hull_meV_per_atom": 52, "magnetic_order": "ferrimagnetic"}, "notes_on_the_results": {"notes": ["For the interpolation, each force constant, apart from the dipoles' part, which is summed by Ewald's method, is shared among its pair's periodic images, with weights that fall as the seventh power of their distance, and the shares are then adjusted to meet Born and Huang's conditions of rotational invariance and zero stress. That leaves the modes at the superlattice's own wavevectors as they were calculated.", "The zone's boundary is listed only where a wave doubles the cell. The softest mode there has 81% of its kinetic energy on Bi and 12% on Fe. Bi moves furthest.", "The dispersion's lines are in the reciprocal axes of the conventional cell, and run from Γ up to the wave that doubles the primitive cell. A point with * is interpolated, which is least sure for the lowest branches, and can make a real mode imaginary, or an imaginary one real. At ζ = 0 the longitudinal modes have their shift for that direction."]}, "run_times": {"this_property": ["r²SCAN+U single point (10 atoms, 6×6×6 k-mesh, spin-polarised): 25 s on 4 vCPUs (AMD EPYC).", "r²SCAN+U single point, 92 runs (spin-polarised): from 13 s (10 atoms, 6×6×6 k-mesh) to 35 s (20 atoms, 108 k-points) on 16 vCPUs (AMD EPYC), summing to 37 min.", "PBEsol+U single point, 2 runs (10 atoms, spin-polarised): 9 s (98 k-points) and 15 s (7×7×7 k-mesh) on 4 vCPUs (AMD EPYC).", "PBEsol+U relaxation (10 atoms, 98 k-points, spin-polarised, 6 steps): 18 s on 4 vCPUs (AMD EPYC).", "PBEsol+U single point with band energies (10 atoms, 7×7×7 k-mesh, bands at 91 k-points, spin-polarised): 21 s on 16 vCPUs (AMD EPYC).", "PBEsol+U single point with band energies (10 atoms, 7×7×7 k-mesh, bands at 34 k-points, spin-polarised): 25 s on 4 vCPUs (AMD EPYC).", "PBEsol+U DFPT permittivity and Born charges with their ground state (10 atoms, 5×5×5 k-mesh, further k-points of its own for the field's response, spin-polarised): 19 s on 16 vCPUs (AMD EPYC).", "phonopy, phonon spectrum and thermal properties from given force constants (10 atoms): 5 s on 4 vCPUs (AMD EPYC).", "phonopy, phonon spectrum and thermal properties from given force constants (10 atoms): 47 s on 1 vCPU (Intel Xeon).", "phonopy, phonon density of states from given force constants (10 atoms): 21 s on 1 vCPU (Intel Xeon).", "phonopy, phonon dispersion from given force constants (10 atoms): 1 s on 1 vCPU (Intel Xeon).", "Together these used 10 vCPU-hours."]}}